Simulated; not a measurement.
{"formula": "AgSnSb2Te4", "space_group": "P2/m", "property": "electric field gradients and quadrupole couplings", "method": {"name": "r²SCAN+rVV10", "program": "dft", "known_error": "In our tests on 74 crystals, 83 quadrupole couplings of various elements lay typically 10% from the measured ones, and within 25% four times in five, though small ones can be far off."}, "notes": ["Spin–orbit coupling is left out, which can move the gradients at and beside Sn, Sb and Te. In our tests it moved some heavy elements' by next to nothing, and Bi's in Bi₂Se₃ by over half."], "caution": "Some of these results are doubtful; see the notes after them.", "values": {"sites": null}, "structure": {"cell": {"a": 7.538, "b": 4.385, "c": 7.536, "beta": 109.34}, "sites": [["Ag", "1a", 0, 0, 0], ["Sn", "1e", 0.5, 0.5, 0], ["Sb", "1f", 0, 0.5, 0.5], ["Sb", "1g", 0.5, 0, 0.5], ["Te", "2m", 0.2432, 0, 0.7557], ["Te", "2n", 0.243, 0.5, 0.2434]], "relaxed_in": "r²SCAN+rVV10", "starting_structure": "a calculated one from the Alexandria database"}, "ground_state": {"method": "r²SCAN+rVV10", "program": "dft", "energy_above_hull_meV_per_atom": 76, "magnetic_order": "none"}, "notes_on_the_results": {"notes": ["The gradients are for atoms at rest. Vzz is the tensor's principal value of largest size, in 10²¹ V/m², and η its asymmetry. C_Q is the size of eQVzz/h, for ¹²¹Sb, which has spin 5/2 and Q = −543 mb (Stone, IAEA, INDC(NDS)-0833, 2021). A site's number counts its element's sites in the structure's order. None is given as a value, since a gradient at Sb didn't settle.", "The gradient at Sb1 didn't settle, since its Vzz of about +1.55 changes by 0.59 on a coarser mesh of k-points.", "The gradient at Sb2 didn't settle, since its Vzz of about +0.77 changes by 0.61 on a coarser mesh of k-points.", "Vzz at other sites: Ag −0.45, Sn +0.92 (with η = 0.88, so of unsure sign), Te1 −5.85, Te2 +7.18. Vzz at Sn is unsure, since it changes much with the k-points.", "At another element's site that isn't called unsure, a coarser mesh of k-points may change the gradient by up to a quarter, or by 0.04 × 10²¹ V/m² where it is small."]}, "run_times": {"this_property": ["r²SCAN+rVV10 single point with electric field gradients, 2 runs (8 atoms): 24 s (864 k-points) and 40 s (1,760 k-points) on 16 vCPUs (AMD EPYC)."]}}